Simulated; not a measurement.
{"guest": "Ru", "face": "ε-TaN(10-11)", "about": "Ru in place of N, from the face inwards. That bears on whether it gathers at the face of a growing film of TaN, or is buried in it. The face was cut from the crystal with a = 5.21, c = 2.91 Å, with N outermost.", "method": "Plane-wave PAW DFT in VASP 6.6.1, with its usual datasets at 450 eV. rev-vdW-DF2 made the structures, from the proposals of the learned potential PET-MAD. RPBE, BEEF-vdW and r²SCAN+rVV10 are single points on those, with all lengths scaled to each one's own lattice. The face is an ideal one, in a small cell with no other defect, and energies are electronic unless they say otherwise. The slab is Ta45N45, 11.6 Å thick with its lowest 33 atoms held, in a cell of 0.84 nm² by 25.2 Å. Its k-mesh is 2×2 shifted for structures and 4×4 shifted for energies, which are extrapolated from a Gaussian smearing of 0.2 eV, and have a dipole correction. The slab's runs have no spin, and each state was tested for a magnet from one start in rev-vdW-DF2. Against rev-vdW-DF2's, lengths are +0.8% in RPBE, +0.4% in BEEF-vdW, -0.2% in r²SCAN+rVV10. The guest is counted from solid Ru, and the atom that it replaces from NH3 less 3/2 H2, in the gas, which needn't be in equilibrium with this compound.", "search": "One N atom was replaced in each of 4 of its planes. At each site, PET-MAD relaxed 32 starts up to 1.5 Å off the site, and DFT the lowest one or two that stayed within 2.4 Å of it and left the other atoms on theirs. Any structure in which whole planes of the film had slid was set aside, even if lower, since these values are for the unfaulted film. The guest may be lower between the atoms, on top of the face, or where a neighbour has filled the site, none of which is sought here, and nor is any barrier.", "known_errors": ["Our check against measurements, mostly quoted ones, had only lone atoms in pure metals, with no halogen and only two on a lattice site. It added the interstitials' zero-point energies. For the deepest H's energy against the enthalpy of solution in the bulk, in 14 cases (H), rev-vdW-DF2 was off by a mean 0.11 eV (24% of their mean size), and by 21% in the changes between them, which met our mark. The first figure is 42% in RPBE, 52% in BEEF-vdW and 23% in r²SCAN+rVV10. For the face's state against the deepest, beside the enthalpy of segregation, in 15 cases (C, S, Si and H), rev-vdW-DF2 was off by a mean 0.29 eV (23% of their mean size), and by 56% in the changes between them, which missed our mark. The first figure is 25% in RPBE, 25% in BEEF-vdW and 30% in r²SCAN+rVV10. Those on a lattice site were off by 0.70 eV (50%) and 0.75 eV (79%), against measurements that we had marked beforehand as weak.", "In random samples, the differences between a case's states and tops moved by a mean 0.01 eV (1% of their mean size) and at most 0.10 eV, in 174 cases, with two more k-points each way in rev-vdW-DF2. Lone atoms' formation energies then moved by a mean 0.01 eV (1% of their mean size) and at most 0.14 eV, in 171 cases. The Bader charges' grid wasn't tested.", "Our DFT code, a second code with its own datasets, differed on the energies between states and tops by a mean 0.02 eV (1% of their mean size) and at most 0.14 eV, in 122 cases, and in r²SCAN+rVV10 by a mean 0.02 eV (1% of their mean size) and at most 0.15 eV, in 122 cases. It didn't repeat the formation energies.", "On lattice sites, a larger slab moved those differences in rev-vdW-DF2 by a mean 0.11 eV (13% of their mean size) and at most 0.53 eV, in 18 cases, and the formation energies by a mean 0.09 eV (5% of their mean size) and at most 0.59 eV, in 20 cases.", "Between the atoms, a larger slab moved those differences in rev-vdW-DF2 by a mean 0.08 eV (4% of their mean size) and at most 0.37 eV, in 9 cases, and the formation energies by a mean 0.05 eV (4% of their mean size) and at most 0.20 eV, in 9 cases.", "With three times the starts, on the same potential, 1 of 119 states and 1 of 15 tops were new or over 0.05 eV lower."], "sites": [{"site_under_the_outermost_atoms_Å": 0.0, "the_guest_lies": "in the site", "formation_energy_eV": {"rev-vdW-DF2": 2.37, "RPBE": 1.69, "BEEF-vdW": 1.99, "r²SCAN+rVV10": 2.39, "range": "0.70 eV, 33% of their mean size", "signs": "agree"}, "energy_over_that_at_4.8_Å_eV": {"rev-vdW-DF2": -4.58, "RPBE": -4.39, "BEEF-vdW": -4.57, "r²SCAN+rVV10": -4.78, "range": "0.39 eV, 9% of their mean size", "signs": "agree"}, "in_rev-vdW-DF2": {"move_off_the_site_Å": 0.78, "height_over_the_clean_face's_outermost_atoms_Å": 0.75, "nearest_neighbours_Å": {"Ta": [2.44, 2.46, 2.49]}, "bader_charge_e": -0.95, "largest_move_of_a_film_atom_Å": 0.04, "it_and_its_neighbours_Å": "Ru 0.00 0.00 0.75; Ta -0.03 -2.07 -0.54; Ta 1.80 0.46 -0.86; Ta -1.47 0.43 -1.22"}}, {"site_under_the_outermost_atoms_Å": 0.8, "the_guest_lies": "beside or over the vacancy, rather than in it", "formation_energy_eV": {"rev-vdW-DF2": 2.04, "RPBE": 1.32, "BEEF-vdW": 1.68, "r²SCAN+rVV10": 1.98, "range": "0.72 eV, 41% of their mean size", "signs": "agree"}, "energy_over_that_at_4.8_Å_eV": {"rev-vdW-DF2": -4.91, "RPBE": -4.75, "BEEF-vdW": -4.88, "r²SCAN+rVV10": -5.19, "range": "0.44 eV, 9% of their mean size", "signs": "agree"}, "in_rev-vdW-DF2": {"move_off_the_site_Å": 1.11, "height_over_the_clean_face's_outermost_atoms_Å": 0.21, "nearest_neighbours_Å": {"N": [2.28], "Ta": [2.49, 2.5, 2.53, 2.97, 3.13]}, "bader_charge_e": -0.84, "largest_move_of_a_film_atom_Å": 0.15, "it_and_its_neighbours_Å": "Ru 0.00 0.00 0.21; N 0.63 -2.19 0.06; Ta 1.58 1.76 -0.54; Ta -0.93 -1.74 -1.32; Ta -1.91 1.30 -0.82; Ta 2.30 -1.52 -0.88; Ta 0.55 0.33 -2.85"}}, {"site_under_the_outermost_atoms_Å": 2.4, "the_guest_lies": "beside or over the vacancy, rather than in it", "formation_energy_eV": {"rev-vdW-DF2": 6.34, "RPBE": 5.61, "BEEF-vdW": 6.04, "r²SCAN+rVV10": 6.51, "range": "0.90 eV, 15% of their mean size", "signs": "agree"}, "energy_over_that_at_4.8_Å_eV": {"rev-vdW-DF2": -0.61, "RPBE": -0.47, "BEEF-vdW": -0.52, "r²SCAN+rVV10": -0.66, "range": "0.19 eV, 34% of their mean size", "signs": "agree"}, "in_rev-vdW-DF2": {"move_off_the_site_Å": 0.82, "height_over_the_clean_face's_outermost_atoms_Å": -1.89, "nearest_neighbours_Å": {"N": [2.14], "Ta": [2.27, 2.32, 2.36, 2.64, 2.75, 2.78]}, "bader_charge_e": -0.96, "largest_move_of_a_film_atom_Å": 0.6, "it_and_its_neighbours_Å": "Ru 0.00 0.00 -1.89; N 0.24 0.63 0.14; Ta 1.35 0.24 -3.70; Ta 0.11 -1.49 -0.11; Ta -1.55 1.51 -0.94; Ta 1.90 1.47 -0.77; Ta -0.73 -2.47 -2.82; Ta -2.17 0.05 -3.63"}}, {"site_under_the_outermost_atoms_Å": 4.8, "the_guest_lies": "beside or over the vacancy, rather than in it", "formation_energy_eV": {"rev-vdW-DF2": 6.95, "RPBE": 6.08, "BEEF-vdW": 6.56, "r²SCAN+rVV10": 7.17, "range": "1.09 eV, 16% of their mean size", "signs": "agree"}, "in_rev-vdW-DF2": {"move_off_the_site_Å": 0.84, "height_over_the_clean_face's_outermost_atoms_Å": -4.32, "nearest_neighbours_Å": {"N": [2.23], "Ta": [2.24, 2.34, 2.36, 2.72, 2.78, 2.83]}, "bader_charge_e": -1.04, "largest_move_of_a_film_atom_Å": 0.51, "it_and_its_neighbours_Å": "Ru 0.00 0.00 -4.32; N 0.23 0.85 -2.27; Ta 1.35 0.25 -6.09; Ta -1.62 1.52 -3.57; Ta 0.09 -1.56 -2.55; Ta 1.96 1.54 -3.23; Ta -0.76 -2.50 -5.28; Ta -2.18 0.05 -6.12"}}], "doubts": ["Some of these results are doubtful; see the notes after them."], "notes_on_the_results": {"doubts": ["The state at 2.4 Å isn't the lowest that was found. A structure with one of the film's atoms moved by over 1.5 Å lies 2.20 eV lower, in rev-vdW-DF2 on the structures' mesh, and such structures weren't sought for themselves."]}, "run_times": ["rev-vdW-DF2 single points on a crystal at several volumes in VASP, 2 runs (2 to 6 atoms): 370 to 472 s each on 16 vCPUs (AMD EPYC).", "RPBE single points on a crystal at several volumes in VASP, 2 runs (2 to 6 atoms): 45 to 100 s each on 16 vCPUs (AMD EPYC).", "BEEF-vdW single points on a crystal at several volumes in VASP, 2 runs (2 to 6 atoms): 384 to 478 s each on 16 vCPUs (AMD EPYC).", "r²SCAN+rVV10 single points on a crystal at several volumes in VASP, 2 runs (2 to 6 atoms): 132 to 345 s each on 16 vCPUs (AMD EPYC, Intel Xeon).", "a search with the learned potential PET-MAD, 5 runs (90 atoms): 62 to 143 s each on 16 vCPUs (AMD EPYC, Intel Xeon).", "rev-vdW-DF2 relaxation of a slab in VASP, with the learned potential PET-MAD choosing the steps, 9 runs (90 atoms): 651 to 2,715 s each on 16 vCPUs (AMD EPYC, Intel Xeon).", "rev-vdW-DF2 single point on a slab in VASP, with Bader's charges by critic2, 5 runs (90 atoms): 1,141 to 1,430 s each on 16 vCPUs (AMD EPYC, Intel Xeon).", "RPBE, BEEF-vdW and r²SCAN+rVV10 single points on a slab in VASP, 5 runs (90 atoms): 4,599 to 5,463 s each on 16 vCPUs (AMD EPYC, Intel Xeon).", "rev-vdW-DF2 test for spin in VASP, 5 runs (90 atoms): 1,275 to 2,176 s each on 16 vCPUs (AMD EPYC, Intel Xeon).", "rev-vdW-DF2 relaxation of a molecule, and its single points in four functionals, in VASP, 2 runs (2 to 4 atoms): 132 to 197 s each on 16 vCPUs (AMD EPYC, Intel Xeon)."]}